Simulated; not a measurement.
{"material": "amorphous Hf₂La₂O₇ on InGaP₂", "family": "amorphous insulators on silicon, germanium and other cubic channels", "design": {"channel": "InGaP2", "host": "La", "guest": "Hf", "share": 0.5, "nitrogen": 0}, "what": "one cell of amorphous Hf₂La₂O₇", "formula": "Hf18La18O63", "method": "Quenched from the melt with the learned potential PET-MAD, which also gave the vibrations, and relaxed with its cell in r²SCAN (our DFT code). The gap with vibrations is from one snapshot, so its difference from the gap at rest is noisy. A gap is at Γ. It passes over one filled level for every 20 anions, and up to as many empty ones that are spread over fewer than ten atoms. The optical permittivity is from r²SCAN in VASP.", "check_against_measurements": {"summary": "This method failed its check, against internal photoemission from one group on 12 channels and photoemission from seven groups on silicon. Between channels, a change in the insulator's conduction edge over the channel's valence edge was 0.68 eV off (root mean square), where 0.5 was allowed and predicting no change gives 0.70. A change of insulator was 0.69 eV off for electrons, against 0.64, and 0.87 for holes, against 0.92. Without silica, both were about twice as far off as predicting no change. Against internal photoemission, the conduction edges of insulators other than silica lay 0.5 eV too low on silicon, on average, and 0.5 eV too high on germanium. Barriers for holes were 0.7 eV too high on average, and Al₂O₃'s and HfO₂'s on silicon 0.9 to 2.3 eV too high. Nine of the alloy channels weren't compared, SiGe among them. The channel's gap, which the barrier for electrons subtracts, is unchecked, as are the density, the permittivity and the bonds.", "properties": {}}, "caveats": ["By our own rule, a cell is partly crystallised if its cations' strongest Bragg peak is over half a perfect crystal's. Glassy ones have 0.15 to 0.4 of it, and some lie between.", "The hybrid's gaps of these glasses can miss those of real films by about 2 eV either way. Silica's is 9.9 eV against a measured 8.9 (Afanas'ev and Stesmans, 2000)."], "quench_ps": 14.4, "partly_crystallised": false, "density_g_cm3": 7.524, "optical_permittivity_zz": 4.188, "gap_ev": {"r2scan": 4.224, "hse06": 5.318, "dielectric_dependent_pbe0": 5.963, "dielectric_dependent_pbe0_with_vibrations": 5.901}, "cations": {"Hf": {"anions_around": 5.944, "median_bond_angstrom": 2.09}, "La": {"anions_around": 6.944, "median_bond_angstrom": 2.479}}, "largest_force_left_ev_angstrom": 0.029, "structure_from_learned_potential": {"lattice_angstrom": [[11.504, 0.0, 0.0], [0.0, 11.504, 0.0], [0.0, 0.0, 11.504]], "sites_fractional": [["Hf", 0.8514, 0.0319, 0.4571], ["O", 0.5623, 0.9127, 0.5816], ["O", 0.9967, 0.9769, 0.8663], ["La", 0.0258, 0.5944, 0.6529], ["Hf", 0.3334, 0.106, 0.4753], ["La", 0.7271, 0.8831, 0.6985], ["La", 0.0302, 0.8452, 0.253], ["Hf", 0.3531, 0.1269, 0.2181], ["O", 0.4987, 0.7809, 0.3901], ["O", 0.4312, 0.8973, 0.774], ["O", 0.9331, 0.5517, 0.8754], ["La", 0.6357, 0.2619, 0.7511], ["O", 0.7423, 0.0821, 0.7581], ["O", 0.2894, 0.9771, 0.5887], ["O", 0.6654, 0.4895, 0.7564], ["La", 0.7092, 0.5115, 0.5529], ["La", 0.9309, 0.1767, 0.1854], ["O", 0.045, 0.76, 0.0276], ["Hf", 0.5611, 0.5365, 0.0755], ["La", 0.0868, 0.9651, 0.6822], ["O", 0.2055, 0.1242, 0.3447], ["O", 0.9009, 0.9355, 0.5918], ["O", 0.2822, 0.9833, 0.1492], ["O", 0.2235, 0.4171, 0.3843], ["La", 0.3777, 0.8156, 0.2091], ["Hf", 0.1945, 0.6181, 0.3719], ["O", 0.0137, 0.9831, 0.1034], ["O", 0.5114, 0.1269, 0.1433], ["La", 0.6271, 0.2633, 0.3177], ["Hf", 0.7698, 0.6183, 0.8315], ["Hf", 0.1201, 0.2683, 0.4121], ["O", 0.3282, 0.6085, 0.2473], ["O", 0.2053, 0.7896, 0.3321], ["O", 0.06, 0.3122, 0.254], ["Hf", 0.6407, 0.0199, 0.0896], ["Hf", 0.7273, 0.7533, 0.2727], ["O", 0.8235, 0.3039, 0.3182], ["Hf", 0.8814, 0.1202, 0.8608], ["O", 0.5561, 0.4014, 0.4566], ["O", 0.8313, 0.6375, 0.6639], ["Hf", 0.9422, 0.2822, 0.6195], ["O", 0.2283, 0.2349, 0.5482], ["O", 0.6314, 0.9212, 0.2295], ["O", 0.8891, 0.6839, 0.2729], ["O", 0.0846, 0.5637, 0.2258], ["La", 0.3965, 0.3087, 0.9426], ["La", 0.9258, 0.477, 0.3346], ["O", 0.5254, 0.6014, 0.5915], ["O", 0.6877, 0.0896, 0.4324], ["O", 0.5775, 0.673, 0.1817], ["O", 0.9247, 0.0057, 0.3104], ["O", 0.8124, 0.8047, 0.1164], ["La", 0.1658, 0.0557, 0.9952], ["O", 0.4819, 0.1545, 0.8449], ["O", 0.146, 0.4611, 0.9669], ["La", 0.9247, 0.6083, 0.0818], ["Hf", 0.7375, 0.3482, 0.0375], ["O", 0.5897, 0.3563, 0.9452], ["O", 0.2725, 0.2207, 0.0929], ["O", 0.8168, 0.2887, 0.8775], ["O", 0.7779, 0.3188, 0.6094], ["O", 0.0447, 0.625, 0.4626], ["O", 0.8313, 0.7821, 0.8647], ["O", 0.7275, 0.5479, 0.9961], ["O", 0.0146, 0.2077, 0.9672], ["O", 0.9763, 0.163, 0.4845], ["La", 0.4968, 0.5796, 0.3626], ["O", 0.4457, 0.1642, 0.6016], ["Hf", 0.3898, 0.058, 0.7355], ["Hf", 0.5842, 0.9398, 0.4127], ["O", 0.331, 0.7806, 0.9996], ["Hf", 0.5003, 0.56, 0.7597], ["O", 0.6502, 0.4186, 0.1756], ["Hf", 0.4752, 0.7883, 0.8994], ["O", 0.4075, 0.2325, 0.3578], ["O", 0.7028, 0.6074, 0.3752], ["O", 0.4181, 0.4367, 0.0974], ["La", 0.2247, 0.4262, 0.1679], ["O", 0.2358, 0.0736, 0.8059], ["O", 0.4238, 0.4046, 0.7473], ["La", 0.3926, 0.78, 0.5891], ["O", 0.313, 0.605, 0.499], ["O", 0.9802, 0.1464, 0.7201], ["O", 0.7489, 0.8629, 0.4135], ["O", 0.4889, 0.6062, 0.935], ["O", 0.6161, 0.7225, 0.7938], ["O", 0.0107, 0.3903, 0.4995], ["O", 0.3646, 0.6773, 0.7676], ["Hf", 0.9086, 0.8785, 0.9906], ["O", 0.7319, 0.1921, 0.1167], ["O", 0.907, 0.3988, 0.0712], ["Hf", 0.0014, 0.381, 0.9109], ["O", 0.1194, 0.7578, 0.7354], ["O", 0.0213, 0.3892, 0.7366], ["La", 0.195, 0.6757, 0.9024], ["O", 0.4231, 0.0036, 0.3558], ["O", 0.5574, 0.9069, 0.993], ["La", 0.3678, 0.3845, 0.5405], ["O", 0.7958, 0.0189, 0.9886]]}, "structure_after_r2scan": {"lattice_angstrom": [[10.984, -0.337, 0.028], [-0.337, 11.3, 0.796], [0.028, 0.796, 12.019]], "sites_fractional": [["Hf", 0.8658, 0.0853, 0.4559], ["O", 0.5884, 0.8191, 0.5773], ["O", 0.9932, 0.9867, 0.8568], ["La", 0.0017, 0.622, 0.6158], ["Hf", 0.3779, 0.1051, 0.4864], ["La", 0.7218, 0.8877, 0.7069], ["La", 0.9814, 0.8341, 0.2941], ["Hf", 0.346, 0.1251, 0.219], ["O", 0.514, 0.7202, 0.3765], ["O", 0.5161, 0.9199, 0.7905], ["O", 0.9453, 0.5666, 0.8489], ["La", 0.6422, 0.307, 0.6687], ["O", 0.8149, 0.1877, 0.6853], ["O", 0.3085, 0.9873, 0.6295], ["O", 0.6415, 0.5034, 0.7517], ["La", 0.6495, 0.6185, 0.5472], ["La", 0.9874, 0.1702, 0.1503], ["O", 0.0329, 0.7733, 0.0065], ["Hf", 0.5664, 0.505, 0.0779], ["La", 0.0934, 0.0193, 0.6665], ["O", 0.2358, 0.121, 0.3642], ["O", 0.8935, 0.9661, 0.5934], ["O", 0.2808, 0.9759, 0.17], ["O", 0.2652, 0.4199, 0.388], ["La", 0.3808, 0.7982, 0.2156], ["Hf", 0.1611, 0.5932, 0.3667], ["O", 0.0002, 0.9728, 0.1028], ["O", 0.5062, 0.1195, 0.1264], ["La", 0.6515, 0.2109, 0.279], ["Hf", 0.7668, 0.6184, 0.8259], ["Hf", 0.1514, 0.2682, 0.4134], ["O", 0.3069, 0.6034, 0.2471], ["O", 0.1809, 0.7707, 0.3194], ["O", 0.0906, 0.2938, 0.2572], ["Hf", 0.6414, 0.9997, 0.0825], ["Hf", 0.6913, 0.7311, 0.2551], ["O", 0.8195, 0.2565, 0.3938], ["Hf", 0.9018, 0.1469, 0.8415], ["O", 0.514, 0.418, 0.5335], ["O", 0.8074, 0.6956, 0.6659], ["Hf", 0.9609, 0.3129, 0.6133], ["O", 0.2654, 0.2217, 0.5514], ["O", 0.5918, 0.9125, 0.239], ["O", 0.8553, 0.6741, 0.2197], ["O", 0.0595, 0.5348, 0.237], ["La", 0.4011, 0.2526, 0.9402], ["La", 0.8691, 0.4703, 0.3613], ["O", 0.4437, 0.6019, 0.6307], ["O", 0.6864, 0.0455, 0.4301], ["O", 0.5654, 0.6443, 0.1661], ["O", 0.9412, 0.0338, 0.3261], ["O", 0.7637, 0.865, 0.1178], ["La", 0.1822, 0.9719, 0.999], ["O", 0.5317, 0.1841, 0.8153], ["O", 0.1467, 0.4909, 0.9634], ["La", 0.9336, 0.5865, 0.0782], ["Hf", 0.751, 0.3359, 0.0172], ["O", 0.5749, 0.3633, 0.9788], ["O", 0.2601, 0.224, 0.1031], ["O", 0.8299, 0.3145, 0.8661], ["O", 0.8289, 0.4345, 0.5765], ["O", 0.9883, 0.6429, 0.4236], ["O", 0.8169, 0.7789, 0.8808], ["O", 0.7393, 0.5337, 0.9877], ["O", 0.0284, 0.2162, 0.9464], ["O", 0.017, 0.1744, 0.5164], ["La", 0.4747, 0.4964, 0.3428], ["O", 0.5086, 0.1436, 0.5984], ["Hf", 0.4294, 0.0619, 0.7444], ["Hf", 0.5922, 0.8919, 0.416], ["O", 0.2955, 0.8037, 0.9779], ["Hf", 0.4744, 0.5616, 0.7932], ["O", 0.7041, 0.3981, 0.1746], ["Hf", 0.464, 0.7823, 0.9121], ["O", 0.4591, 0.1974, 0.3436], ["O", 0.687, 0.5636, 0.3661], ["O", 0.44, 0.4092, 0.1741], ["La", 0.2269, 0.4395, 0.1515], ["O", 0.2937, 0.0858, 0.8493], ["O", 0.3698, 0.41, 0.7959], ["La", 0.3354, 0.7768, 0.5875], ["O", 0.216, 0.6048, 0.5301], ["O", 0.0419, 0.1938, 0.7299], ["O", 0.7553, 0.8056, 0.3889], ["O", 0.4517, 0.59, 0.9665], ["O", 0.6036, 0.7061, 0.8235], ["O", 0.0541, 0.4042, 0.4786], ["O", 0.356, 0.7086, 0.7886], ["Hf", 0.888, 0.8868, 0.9859], ["O", 0.7574, 0.1692, 0.1076], ["O", 0.93, 0.3815, 0.0521], ["Hf", 0.0167, 0.3974, 0.8885], ["O", 0.1268, 0.7788, 0.6823], ["O", 0.0537, 0.4256, 0.7155], ["La", 0.1578, 0.6946, 0.8688], ["O", 0.4177, 0.9459, 0.4287], ["O", 0.5223, 0.8901, 0.0237], ["La", 0.3064, 0.422, 0.6043], ["O", 0.7726, 0.0281, 0.9351]]}, "run_times": ["r²SCAN and HSE06 on the channel's crystal in our DFT code (8 atoms): 85 s on 16 vCPUs (Intel Xeon).", "melt, quench and vibrations of the glass with PET-MAD, 6 runs (99 atoms): 818 to 2,254 s each on 4 vCPUs (AMD EPYC, Intel Xeon).", "r²SCAN relaxation of the glass in our DFT code, 6 runs (99 atoms): 129 to 934 s each on 16 vCPUs (AMD EPYC, Intel Xeon).", "levels of the glass in our DFT code, once with HSE06 and twice with dielectric-dependent PBE0, 6 runs (99 atoms): 466 to 1,230 s each on 16 vCPUs (AMD EPYC, Intel Xeon).", "melt and quench of the insulator on the channel with PET-MAD, 10 runs (221 atoms): 504 to 1,746 s each on 16 vCPUs (AMD EPYC, Intel Xeon).", "r²SCAN relaxation of the stack in our DFT code, 10 runs (221 atoms): 222 to 866 s each on 16 vCPUs (AMD EPYC, Intel Xeon)."]}